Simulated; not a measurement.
{"formula": "ThGeO4", "space_group": "I4_1/a", "property": "lattice thermal conductivity", "of": {"temperature_K": 300}, "method": {"name": "the phonons' Boltzmann equation with three-phonon, four-phonon and isotope scattering, and wave-like tunnelling between branches, on forces from r²SCAN", "program": "The DFT code, phono3py 4.13 and FourPhonon 1.3, with our own scripts for the force constants", "known_error": "In our test of r²SCAN near 300 K on 44 crystals that are bonded in three dimensions, it lay typically 13% above single crystals' measured values and 50% above polycrystals', and one in ten was off by a factor of 2."}, "notes": ["The crystal is taken as perfectly ordered, and any mixing of its elements on one kind of site, as in a solid solution, would usually lower the conductivity, and greatly if their masses differ widely.", "The conductivity is a mean over directions, for the perfect lattice as it is at 0 K, whether or not that survives to this temperature.", "The force constants were fitted to the forces in 118 randomly displaced supercells, with Born charges found by perturbation theory with r²SCAN.", "The strongest bonds set the cubic forces' share, which says little of a loosely held atom.", "The carriers' medians are weighted by the heat that each mode carries, and that of the free path needn't be the product of the other two. These medians follow whichever modes still carry the heat, so more scattering can raise them.", "Branches are counted from the lowest at each wavevector.", "The phonons' mesh has 810 wavevectors, and a listed mode's share of the heat is that of all its equivalent wavevectors together. The modes nearest Γ also stand for the longer waves that the mesh misses, so their shares, and those of the lowest frequencies, depend on the mesh.", "Tunnelling between branches is in the conductivity, and is left out of the shares of the heat and of the medians.", "Wavevectors q are in the reciprocal axes of the conventional cell.", "The vibrations are calculated without spin–orbit coupling, which can shift them with such heavy atoms.", "The remaining notes are on the crystal's structure and ground state.", "The gap in r²SCAN is typically 20 to 30% too narrow, by our tests."], "values": {"conductivity_W_per_m_K": 8.7, "conductivity_by_axis_W_per_m_K": {"a": 9.2, "b": 9.2, "c": 7.6}, "isotopically_pure_conductivity_W_per_m_K": 8.7, "conductivity_in_100_nm_grains_W_per_m_K": 5.1, "conductivity_by_axis_within_one_100_nm_grain_W_per_m_K": {"a": 5.4, "b": 5.4, "c": 4.6}, "frequency_below_which_heat_is_carried_in_100_nm_grains_cm-1": {"50%": 77, "90%": 313}, "percent_of_heat_by_the_lowest_three_branches_in_100_nm_grains": 59, "lattice_thermal_diffusivity_mm2_per_s": 3.5, "isochoric_heat_capacity_MJ_per_m3_K": 2.47, "heat_carriers": {"median_free_path_nm": 64, "median_speed_km_per_s": 2.8, "median_lifetime_ps": 22, "percent_of_heat_capacity_that_carries_half_the_heat": 0.81}, "frequency_below_which_heat_is_carried_cm-1": {"50%": 54, "90%": 232}, "percent_of_heat_by_frequency_cm-1": {"0 to 50": 42, "50 to 100": 33, "100 to 150": 10, "150 to 200": 3, "200 to 250": 3, "250 to 300": 3, "300 to 350": 2, "over 350": 5}, "percent_of_heat_by_branch": {"1": 25, "2": 26, "3": 24, "4": 3, "5": 3, "6": 3, "7 to 36": 15}, "modes_that_carry_the_most_heat": [{"branch": 3, "at": "q = (1/9, 0, 0)", "equivalent_wavevectors": 4, "frequency_cm-1": 43, "speed_km_per_s": 5.9, "lifetime_ps": 55, "percent_of_heat": 6.1}, {"branch": 2, "at": "q = (1/9, 0, 0)", "equivalent_wavevectors": 4, "frequency_cm-1": 23, "speed_km_per_s": 3.9, "lifetime_ps": 110, "percent_of_heat": 5.2}, {"branch": 3, "at": "q = (1/9, 0, 1/5)", "equivalent_wavevectors": 8, "frequency_cm-1": 53, "speed_km_per_s": 5.5, "lifetime_ps": 26, "percent_of_heat": 4.0}, {"branch": 2, "at": "q = (1/9, 0, 1/5)", "equivalent_wavevectors": 8, "frequency_cm-1": 30, "speed_km_per_s": 3.3, "lifetime_ps": 55, "percent_of_heat": 3.0}, {"branch": 1, "at": "q = (1/9, 0, 1/5)", "equivalent_wavevectors": 8, "frequency_cm-1": 26, "speed_km_per_s": 2.8, "lifetime_ps": 74, "percent_of_heat": 2.9}, {"branch": 3, "at": "q = (0, 0, 1/5)", "equivalent_wavevectors": 2, "frequency_cm-1": 33, "speed_km_per_s": 5.6, "lifetime_ps": 68, "percent_of_heat": 2.5}, {"branch": 1, "at": "q = (1/9, 0, 0)", "equivalent_wavevectors": 4, "frequency_cm-1": 21, "speed_km_per_s": 3.0, "lifetime_ps": 86, "percent_of_heat": 2.4}, {"branch": 1, "at": "q = (1/9, 1/9, 0)", "equivalent_wavevectors": 4, "frequency_cm-1": 27, "speed_km_per_s": 3.2, "lifetime_ps": 82, "percent_of_heat": 2.2}], "heat_capacity_weighted_anharmonic_linewidth_percent_of_frequency": 1.2, "cubic_forces_at_classical_thermal_displacements_percent_of_harmonic": 14, "four_phonon_percent_of_heat_carrying_phonons_scattering": 3, "tunnelling_percent_of_conductivity": 3}, "structure": {"origin_choice": 2, "cell": {"a": 5.152, "c": 11.546}, "sites": [["Th", "4a", 0, 0.25, 0.125], ["Ge", "4b", 0, 0.25, 0.625], ["O", "16f", 0.1486, 0.0044, 0.2962]], "relaxed_in": "r²SCAN", "starting_structure": "a calculated one from the Materials Project"}, "ground_state": {"method": "r²SCAN", "program": "dft", "energy_above_hull_meV_per_atom": 0, "magnetic_order": "none"}, "notes_on_the_results": {"notes": ["The conductivity would be 3% higher without four-phonon scattering, and unchanged in the relaxation-time approximation.", "Our own correction for the longest sound waves, which phono3py's mesh samples poorly, gives 14% of the conductivity.", "The grains' walls are taken to scatter every phonon. The conductivity in grains includes 0.28 W/(m K) of tunnelling, which was calculated again with the walls' scattering added to the modes' widths. The values by axis within one grain include tunnelling.", "Tunnelling isn't calculated again for the mean values without four-phonon scattering and with one isotope of each element, but is held at 0.28 W/(m K).", "By the fitted force constants, the lowest optical mode at Γ is 112 cm⁻¹, moving the atoms mostly perpendicular to c, with 91% of its kinetic energy on Th; and the lowest mode of the waves that double the cell, at the zone-boundary point q = (0, 0, 1), is 68 cm⁻¹, moving the atoms mostly perpendicular to c, with 84% of its kinetic energy on Th. A mode can be low because its atoms are heavy, so these shares needn't show which atom is held most loosely.", "A separate calculation of its harmonic spectrum, by frozen waves, found no imaginary mode at its own wavevectors."]}, "run_times": {"this_property": ["Drawing of randomly displaced supercells: 3 s on 4 vCPUs (AMD EPYC).", "r²SCAN single point, 44 runs: from 7 s (60 atoms, 6 k-points) to 17 s (60 atoms, 2×2×2 k-mesh) on 16 vCPUs (AMD EPYC), summing to 8.2 min.", "r²SCAN single point, 78 runs: from 13 s (36 atoms, 6 k-points) to 42 s (48 atoms, 2×2×2 k-mesh) on 4 vCPUs (AMD EPYC), summing to 30 min.", "r²SCAN DFPT permittivity and Born charges with their ground state (12 atoms, 75 k-points, further k-points of its own for the field's response): 16 s on 16 vCPUs (AMD EPYC).", "phono3py and FourPhonon, phonon Boltzmann transport with three-phonon scattering and randomly sampled four-phonon processes, after a fit of force constants to given forces (12 atoms, 810 three-phonon q-points): 4.3 min on 16 vCPUs (AMD EPYC).", "Together these used 5.4 vCPU-hours."]}}